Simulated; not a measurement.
{"formula": "Cu2ZnGeTeS3", "space_group": "Cm", "property": "band gap", "method": {"name": "HSE06, without phonons or spin–orbit coupling, but for the values that name the coupling", "program": "dft", "known_error": "In our tests on 80 compounds of Cu or Ag, HSE06 missed the measured gap by 0.35 eV on average, and was usually too narrow."}, "notes": ["The change that spin–orbit coupling makes to the gap is from HSE06 made self-consistent with it.", "The remaining notes are on the crystal's structure and ground state.", "The ground state's two gaps alone don't show whether spin–orbit coupling has inverted the bands."], "values": {"band_gap_eV": 1.13, "gap_type": "direct", "valence_top_at": "Γ", "conduction_bottom_at": "Γ", "least_direct_gap_eV": 1.13, "band_gap_with_spin_orbit_eV": 1.11, "least_direct_gap_with_spin_orbit_eV": 1.11}, "structure": {"cell": {"a": 7.785, "b": 7.657, "c": 6.694, "beta": 124.89}, "sites": [["Cu", "4b", 0, 0.2198, 0], ["Zn", "2a", 0.4911, 0, 0.457], ["Ge", "2a", 0.9678, 0, 0.4671], ["Te", "2a", 0.3682, 0, 0.7469], ["S", "2a", 0.8589, 0, 0.7168], ["S", "4b", 0.3564, 0.2598, 0.2177]], "relaxed_in": "r²SCAN", "starting_structure": "a calculated one from the Open Quantum Materials Database"}, "ground_state": {"method": "r²SCAN", "program": "dft", "energy_above_hull_meV_per_atom": 52, "band_gap_eV": 0.44, "band_gap_with_spin_orbit_eV": 0.43, "magnetic_order": "none"}, "run_times": {"this_property": ["HSE06 single point with band energies, 2 runs (8 atoms, bands at 3 k-points): 35 s (100 k-points) and 36 s (75 k-points) on 16 vCPUs.", "HSE06+SOC single point (8 atoms, 75 k-points): 1.9 min on 16 vCPUs (AMD EPYC).", "Together these used 49 vCPU-minutes."]}}